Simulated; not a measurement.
{"formula": "Sr2Ag2F7", "space_group": "C2/m", "property": "electric field gradients and quadrupole couplings", "method": {"name": "r²SCAN", "program": "dft", "known_error": "In our tests on 74 crystals, none a known magnet or with a U, 83 quadrupole couplings lay typically 10% from the measured ones, but small ones can be far off, and in four salts with nearly degenerate d orbitals Fe's Mössbauer splittings were mostly 1.6 to 3 times too large."}, "notes": ["The gradients are for atoms at rest. Vzz is the tensor's principal value of largest size. A coupling is the size of eQVzz/h, for the isotope's tabulated quadrupole moment Q (Stone, IAEA, INDC(NDS)-0833, 2021). A site's number counts its element's sites in the structure's order.", "The gradients are those of the magnetic state, whose order, uneven filling of the orbitals or slight distortion can give a site a gradient or an asymmetry that the structure's symmetry forbids. Where it makes a site's atoms differ, the largest is given. An NQR line leaves out the hyperfine field of that order, which would split it.", "The remaining notes are on the crystal's structure and ground state.", "r²SCAN can choose the wrong magnetic order, or give one to a crystal that really has none."], "caution": "The crystal's structure or ground state is in some doubt; see the notes after the results.", "values": {"sites": {"Ag": {"Vzz_1e21_V_per_m2": 8.2, "asymmetry": 0.05}, "Sr": {"Vzz_1e21_V_per_m2": 4.9, "asymmetry": 0.6, "Vzz_axis": "at 52° to its shortest bond (to F)", "isotope": "87Sr", "quadrupole_coupling_size_MHz": 36.2, "highest_NQR_line_MHz": 5.85}, "F1": {"Vzz_1e21_V_per_m2": 20.0, "asymmetry": 0.04}, "F2": {"Vzz_1e21_V_per_m2": 3.26, "asymmetry": 0.7}, "F3": {"Vzz_1e21_V_per_m2": 4.58, "asymmetry": 0.17}}}, "structure": {"cell": {"a": 7.189, "b": 11.133, "c": 5.803, "beta": 101.85}, "sites": [["Ag", "4i", 0.2517, 0, 0.372], ["Sr", "4g", 0, 0.3177, 0], ["F", "2c", 0, 0, 0.5], ["F", "4i", 0.4647, 0, 0.7518], ["F", "8j", 0.2343, 0.1836, 0.2026]], "relaxed_in": "r²SCAN", "starting_structure": "a calculated one from the Alexandria database"}, "ground_state": {"method": "r²SCAN", "program": "dft", "energy_above_hull_meV_per_atom": 161, "magnetic_order": "antiferromagnetic"}, "notes_on_the_results": {"notes": ["The remaining notes are on the crystal's structure and ground state.", "Where a spin is spread over several atoms, as here, the gap in r²SCAN was typically about half of HSE06's in our tests."]}, "run_times": {"this_property": ["r²SCAN single point with electric field gradients (22 atoms, 96 k-points, spin-polarised): 39 s on 16 vCPUs (AMD EPYC)."]}}